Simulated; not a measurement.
{"formula": "TlSbP2S6", "space_group": "P2_1", "property": "point defect", "of": {"defect": "Br on S's site", "site": ["S", "2a", 0.3309, 0.4247, 0.0003]}, "method": {"name": "HSE06 supercell at one k-point, with the atoms held where r²SCAN+rVV10 left them after a search in PBEsol, and corrected for its size", "program": "VASP 6.6.1, with our DFT code for the band gap and the permittivities, and pydefect 0.10.1 for the correction"}, "notes": ["Only the nearest neighbours are listed, so longer bonds may be left out.", "In such a compound of Tl, HSE06's gap may be too wide as well as too narrow, and the levels' depths err with it.", "The remaining notes are on the crystal's structure and ground state.", "The gap in r²SCAN+rVV10 is typically 20 to 30% too narrow, by our tests."], "values": {"host_band_gap_eV": 2.63, "stable_charges": [1, -1], "transition_levels": [{"charges": "+1/-1", "above_valence_band_eV": 1.56, "below_conduction_band_eV": 1.08}]}, "structure": {"cell": {"a": 6.592, "b": 7.667, "c": 9.597, "beta": 91.13}, "sites": [["Tl", "2a", 0.1898, 0, 0.006], ["Sb", "2a", 0.3159, 0.7119, 0.4834], ["P", "2a", 0.1939, 0.2917, 0.3259], ["P", "2a", 0.3002, 0.5106, 0.1916], ["S", "2a", 0.0707, 0.7062, 0.7529], ["S", "2a", 0.0897, 0.6964, 0.2291], ["S", "2a", 0.1683, 0.4069, 0.5206], ["S", "2a", 0.3309, 0.4247, 0.0003], ["S", "2a", 0.4123, 0.1014, 0.3245], ["S", "2a", 0.441, 0.0863, 0.6991]], "relaxed_in": "r²SCAN+rVV10", "starting_structure": "a calculated one from the Materials Project"}, "ground_state": {"method": "r²SCAN+rVV10", "program": "our DFT code", "energy_above_hull_meV_per_atom": 0, "magnetic_order": "none"}, "notes_on_the_results": {"notes": ["Charges from +3 to −1 were calculated, in a supercell of 60 atoms whose images lie 10.1 Å apart. There, at one mean-value k-point, away from Γ, VASP relaxed 18 defect structures with PBEsol, and then, with r²SCAN+rVV10, the best at each charge that the defect held. A relaxation stops, often at its first step in the second functional, once it is predicted to gain under 4 meV more in the first or 8 meV in the second, and that gain is counted. One that runs out of steps may have up to 50 meV left. The size correction (after Kumagai and Oba) uses a static permittivity of 13 to 24 by axis. Of three sites it is on the one that is lowest at a charge of +1, by 0.05 and 0.35 eV in PBEsol. Its other charges were started only there, and on another site its levels may differ. Of the six sites that S has, only three were calculated.", "VASP then ran HSE06 on three of the defect's structures and on the perfect cell, with the atoms held. Those are the states that were stable in r²SCAN or might become so, and the hybrid hasn't tested any other charge. The valence-band top is the perfect cell's highest level, moved by r²SCAN's step from its k-point to the true top, and the gap of 2.6 eV is HSE06's by our DFT code. These values leave out spin–orbit coupling, which narrows the ground state's gap by 0.06 eV.", "As the Fermi level rises through the gap, the defect's charge goes from +1 to −1. (+1/−1) lies 1.56 eV above the valence-band top and 1.08 eV below the conduction-band bottom. It takes more than one electron at once (negative U), and there the charge 0 lies 0.35 eV higher.", "Counting from the valence-band top, the study from r²SCAN+rVV10's energies, in the same gap, has (+1/−1) at 1.52 eV.", "At a charge of +1, it has 1 P at 2.24 Å, where S had 1 P at 1.96 Å. At a charge of −1, it has 1 P at 3.10 Å, 3 Tl at 3.15 to 3.27 Å and 5 S at 3.22 to 3.73 Å, where S had 1 P at 1.96 Å and 1 Tl at 3.21 Å, and lies 1.0 Å off the site."], "on_the_method": {"known_error": "Twenty donors' levels were 0.13 eV from measured ones on average, but the eight deeper than 0.1 eV were 0.3 off and the worst 1.2."}}, "run_times": {"this_property": ["Our DFT code, r²SCAN single point (20 atoms, 24 k-points): 18 s on 4 vCPUs (AMD EPYC).", "Our DFT code, r²SCAN single point (20 atoms, 80 k-points): 13 s on 16 vCPUs (AMD EPYC).", "Our DFT code, r²SCAN single point with band energies, 3 runs (20 atoms, 24 k-points): from 12 s (bands at 20 k-points) to 23 s (bands at 74 k-points) on 16 vCPUs (AMD EPYC), summing to 51 s.", "Our DFT code, HSE06 single point with band energies (20 atoms, 24 k-points, bands at 3 k-points): 1.8 min on 32 vCPUs (Intel Xeon).", "Our DFT code, r²SCAN single point with band energies (20 atoms, 36 k-points, bands at 4 k-points): 36 s on 4 vCPUs (Intel Xeon).", "Our DFT code, r²SCAN DFPT Γ-point phonons, permittivity and Born charges with their ground state (20 atoms, 36 k-points, further k-points of its own for the field's response): 67 s on 16 vCPUs (AMD EPYC).", "pydefect, finite-size charge corrections, 19 runs: 1 to 3 s each on 4 vCPUs (AMD EPYC), summing to 38 s.", "Its runs, timed or not, include those on the perfect crystal, and the semilocal search for the defect's structures."]}}